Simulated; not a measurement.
{"formula": "Mg2ZnN2", "space_group": "I4/mmm", "property": "point defect", "of": {"defect": "N vacancy"}, "method": {"name": "DD-RSH-CAM supercell at one k-point, with the atoms held where r²SCAN left them after a search in PBEsol, and corrected for its size", "program": "VASP 6.6.1, with our DFT code for the band gap and the permittivities, and pydefect 0.10.1 for the correction", "known_error": "Seven anion vacancies' levels were 0.2 eV from measured ones on average."}, "notes": ["Charges from +3 to +1 were calculated, in a supercell of 65 atoms whose images lie 10.0 Å apart. There, at one mean-value k-point, away from Γ, VASP relaxed five defect structures with PBEsol, and then, with r²SCAN, the best at each charge that the defect held. A relaxation stops, often at its first step in the second functional, once it is predicted to gain under 4 meV more in the first or 8 meV in the second, and that gain is counted. One that runs out of steps may have up to 50 meV left. The size correction (after Kumagai and Oba) uses a static permittivity of 11.7 to 12.7 by axis.", "A shallow level's depth isn't the hybrid's own, since the model takes its mass and permittivity from the study in r²SCAN."], "caution": "Some of these results are doubtful; see the notes after them.", "values": {"host_band_gap_eV": 1.78, "stable_charges": [3, 2, 1, 0], "further_charges_may_be_stable": true, "transition_levels": [{"charges": "+3/+2", "above_valence_band_eV": 0.13, "below_conduction_band_eV": 1.65}, {"charges": "+2/+1", "above_valence_band_eV": 0.66, "below_conduction_band_eV": 1.12}, {"charges": "+1/0", "above_valence_band_eV": 1.75, "below_conduction_band_eV": 0.04, "kind": "shallow donor"}]}, "structure": {"cell": {"a": 3.128, "c": 12.132}, "sites": [["Mg", "4e", 0, 0, 0.3277], ["Zn", "2a", 0, 0, 0], ["N", "4e", 0, 0, 0.1504]], "relaxed_in": "r²SCAN", "starting_structure": "a calculated one, made by putting other elements into a structure from the Materials Project or the Crystallography Open Database and relaxing it with the learned potential PET-OMat"}, "ground_state": {"method": "r²SCAN", "program": "our DFT code", "energy_above_hull_meV_per_atom": 62, "magnetic_order": "none"}, "notes_on_the_results": {"notes": ["VASP then ran DD-RSH-CAM on three of the defect's structures and on the perfect cell, with the atoms held. Those are the states that were stable in r²SCAN or might become so, and the hybrid hasn't tested any other charge. The valence-band top is the perfect cell's highest level, moved by r²SCAN's step from its k-point to the true top, and the gap of 1.8 eV is DD-RSH-CAM's by our DFT code. DD-RSH-CAM's share of exact exchange falls from 100% at short range to 16% at long range, which is the inverse of the crystal's electronic permittivity, and is half way between at 0.4 Å.", "As the Fermi level rises through the gap, the defect's charge goes from +3 to +2, then +1, then 0. (+3/+2) lies 0.13 eV above the valence-band top and 1.65 eV below the conduction-band bottom. (+2/+1) lies 0.66 eV above the valence-band top and 1.12 eV below the conduction-band bottom. (+1/0) is shallow: no supercell had that charge, and a hydrogen-like model with a calculated band mass of 0.42 free-electron masses binds it by roughly 0.038 eV. No negative state was found to be stable in the gap.", "Counting from the valence-band top, the study from r²SCAN's energies, in HSE06's gap of 1.3 eV, has (+2/+1) at 0.43 eV; (+1/0) shallow, about 0.038 eV from the conduction-band bottom by a hydrogen-like model. That puts (+2/+1) 0.91 eV below HSE06's conduction-band bottom.", "At a charge of +3, its nearest Zn (at first 1.82 Å away) moves about 0.05 Å inwards, and its nearest Mg (at first 2.15 Å away) moves about 0.2 Å outwards. At a charge of +2, with one unpaired electron and 84% of the atoms' spin on one Zn and five N, its nearest Zn (at first 1.82 Å away) moves about 0.05 Å inwards, and its nearest Mg (at first 2.15 Å away) moves about 0.2 Å outwards. At a charge of +1, its nearest Zn (at first 1.82 Å away) moves about 0.1 Å inwards, and its nearest Mg (at first 2.15 Å away) moves about 0.15 Å outwards.", "No run was made at a charge of 0, so a deeper state there isn't ruled out. No run was made at a negative charge, since the search stops where PBEsol shows no level of the defect's own for more electrons, so such a state isn't ruled out. That near the valence-band top, and at so high a charge, (+3/+2) may not lie in the gap at all, given the error of the correction for the cell's size. No search was made for a distortion that traps its electron on the host's atoms, and one so light is taken to stay free.", "The remaining notes are on the crystal's structure and ground state.", "The crystal lies 62 meV per atom above another structure of this formula, one from our own calculations in space group I4/mmm too but with its atoms arranged differently.", "At its size, the gap in r²SCAN is typically 20 to 40% too narrow, by our tests, and can be under half the real one."]}, "run_times": {"this_property": ["Our DFT code, r²SCAN DFPT permittivity and Born charges with their ground state (5 atoms, 400 k-points, further k-points of its own for the field's response): 21 s on 4 vCPUs (AMD EPYC).", "Our DFT code, RPA@r²SCAN dielectric matrix at one q-point with its ground state (5 atoms, 9 k-points, 533 empty bands, 150 eV screening cutoff): 6 s on 4 vCPUs (Intel Xeon).", "Our DFT code, DD-RSH-CAM single point (5 atoms, 243 k-points): 16 s on 16 vCPUs (Intel Xeon).", "Our DFT code, DD-RSH-CAM's screened stand-in single point with band energies (5 atoms, 243 k-points, bands at 2 k-points): 18 s on 16 vCPUs (Intel Xeon).", "Our DFT code, r²SCAN single point (5 atoms, 144 k-points): 3 s on 4 vCPUs (Intel Xeon Platinum 8488C).", "Our DFT code, HSE06 single point with band energies (5 atoms, 243 k-points, bands at 2 k-points): 17 s on 16 vCPUs (Intel Xeon).", "Our DFT code, r²SCAN single point with band energies (5 atoms, 486 k-points, bands at 4 k-points): 3 s on 4 vCPUs (Intel Xeon 6975P-C).", "Our DFT code, r²SCAN DFPT Γ-point phonons, permittivity and Born charges with their ground state (5 atoms, 400 k-points, further k-points of its own for the field's response): 14 s on 16 vCPUs (AMD EPYC).", "pydefect, finite-size charge corrections, 11 runs: 1 to 3 s each on 4 vCPUs (AMD EPYC), summing to 22 s.", "Its runs, timed or not, include those on the perfect crystal, and the semilocal search for the defect's structures."]}}